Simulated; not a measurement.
{"formula": "RbNi2S3", "space_group": "R-3m", "property": "relaxed structure and formation energy", "method": {"name": "r²SCAN", "program": "dft", "known_error": "On compounds other than oxides and halides in our tests, it missed measured formation enthalpies by 0.06 eV per atom and volumes by 1.6% on average. Its competing phases and elements may have used any of our builds. Put on one zero, their energies agreed within 0.13 meV per atom in nine of ten, but about one magnetic run in fifty ended in another state."}, "notes": ["A learned potential took the relaxation's first steps, and DFT finished it. No distortion of lower symmetry was looked for, except any that an order of spins or orbitals brings, so the crystal may be unstable against one.", "The hull is built from a list of measured and predicted phases of these elements, in the same method. Most of those were relaxed by a learned potential and then loosely by DFT, which in a few left the potential's cell as it was.", "In our tests the cohesive energies of 22 transition metals missed by 0.4 eV per atom on average, and a compound carries its elements' errors in proportion.", "A label such as Ni1 counts that element's sites, in the structure's order.", "The formation energy is relative to bcc Rb, ferromagnetic fcc Ni and orthorhombic S₈."], "structure": {"cell": {"a": 6.617, "c": 20.251}, "sites": [["Rb", "6c", 0, 0, 0.1943], ["Ni", "3a", 0, 0, 0], ["Ni", "9e", 0.5, 0, 0], ["S", "18h", 0.1621, 0.8379, 0.6111]], "relaxed_in": "r²SCAN", "before_relaxation": {"source": "a calculated one, made by putting other elements into a structure from the Materials Project or the Crystallography Open Database and relaxing it with the learned potential PET-OMat", "space_group": "R-3m", "cell": {"a": 6.68, "c": 20.328}, "sites": [["Rb", "6c", 0, 0, 0.193], ["Ni", "3a", 0, 0, 0], ["Ni", "9e", 0.5, 0, 0], ["S", "18h", 0.1617, 0.8383, 0.6118]]}}, "values": {"formation_energy_eV_per_atom": -0.752, "energy_above_hull_meV_per_atom": 13, "cohesive_energy_eV_per_atom": 3.91, "band_gap_eV": 0.74, "gap_is_direct": true, "least_direct_gap_eV": 0.74, "density_g_per_cm3": 3.88, "volume_Å3_per_atom": 21.33, "magnetic_order": "none", "dimensions_of_bonding": 3, "is_polar": false, "nearest_neighbours_Å": {"Ni–S": 2.19, "Rb–Ni": 3.4}, "neighbours": {"Rb": "3 Ni at 3.40 Å, 9 S (3 at 3.43 and 6 at 3.72 Å) and 3 Rb at 3.98 Å [3 more S at 4.36 Å]", "Ni1": "6 S at 2.26 Å [NiS₆ octahedron, angles 83 to 97°]", "Ni2": "4 S at 2.19 Å, 6 Ni at 3.31 Å and 2 Rb at 3.40 Å", "S": "3 Ni (2 at 2.19 and 1 at 2.26 Å) and 3 Rb (1 at 3.43 and 2 at 3.72 Å)"}, "lowest_mixture_of_other_formulas": [{"formula": "Rb2Ni3S4", "space_group": "Fmmm", "share_of_atoms": 0.75, "formation_energy_eV_per_atom": -0.878, "structure_is_from": "the Materials Project"}, {"formula": "NiS2", "space_group": "Pa-3", "share_of_atoms": 0.25, "formation_energy_eV_per_atom": -0.429, "structure_is_from": "the Materials Project"}], "energy_above_that_mixture_meV_per_atom": 13}, "notes_on_the_results": {"notes": ["Through its 6 S, Ni1 shares edges with 6 Ni. Through its 4 S, Ni2 shares edges with 2 Ni, and corners with 4 Ni (Ni–S–Ni 98°). That count leaves out Rb.", "Learned potentials relaxed some other structures of this formula and put them higher, and DFT didn't calculate them. The nearest is in space group Cmcm, and is estimated to lie about 115 meV per atom higher.", "The relaxed crystal is itself among the listed phases, one from Alexandria.", "No lower state came from starting with parallel spins.", "The band gap is direct, at the zone-boundary point k = (0, 0.5, 1). The valence bands are as high at Γ, to within 0.01 eV. Here k is in the reciprocal axes of the conventional cell.", "At its size, the gap in r²SCAN is typically 20 to 40% too narrow, by our tests, and can be under half the real one."]}, "run_times": {"relaxation_and_ground_state": ["r²SCAN single point, 5 runs (12 atoms): from 9 s (4×4×4 k-mesh, light settings) to 22 s (200 k-points) on 4 vCPUs (Intel Xeon), summing to 79 s.", "r²SCAN relaxation (12 atoms, 108 k-points, 5 steps): 8 s on 16 vCPUs (Intel Xeon).", "r²SCAN single point with band energies (12 atoms, 108 k-points, bands at 66 k-points): 9 s on 16 vCPUs (Intel Xeon).", "r²SCAN single point with band energies (12 atoms, 108 k-points, bands at 9 k-points): 14 s on 4 vCPUs (Intel Xeon).", "Together these used 11 vCPU-minutes."]}}